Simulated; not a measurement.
{"formula": "V2Ni4Pt3", "space_group": "C2/m", "property": "relaxed structure and formation energy", "method": {"name": "r²SCAN", "program": "dft", "known_error": "On alloys and other crystals with few anions or none in our tests, it missed measured formation enthalpies by 0.05 eV per atom and volumes by 1.5% on average. Its competing phases and elements may have used any of our builds. Put on one zero, their energies agreed within 0.13 meV per atom in nine of ten, but about one magnetic run in fifty ended in another state."}, "notes": ["A learned potential took the relaxation's first steps, and DFT finished it. No distortion of lower symmetry was looked for, except any that an order of spins or orbitals brings, so the crystal may be unstable against one.", "The values with spin–orbit coupling rest on a further run, with no atom moved. All the others leave it out.", "The hull is built from a list of measured and predicted phases of these elements, in the same method. Most of those were relaxed by a learned potential and then loosely by DFT, which in a few left the potential's cell as it was.", "In our tests the cohesive energies of 22 transition metals missed by 0.4 eV per atom on average, and a compound carries its elements' errors in proportion.", "The states at the Fermi level are averaged over about 0.1 eV.", "A label such as Ni1 counts that element's sites, in the structure's order.", "The formation energy is relative to bcc V, ferromagnetic fcc Ni and fcc Pt.", "Our list of phases has no other structure of this formula, so none was compared."], "structure": {"cell": {"a": 8.274, "b": 3.656, "c": 7.919, "beta": 109.01}, "sites": [["V", "4i", 0.3305, 0, 0.7775], ["Ni", "4i", 0.0051, 0, 0.6821], ["Ni", "4i", 0.3318, 0, 0.1031], ["Pt", "2a", 0, 0, 0], ["Pt", "4i", 0.3311, 0, 0.4326]], "relaxed_in": "r²SCAN", "before_relaxation": {"source": "a calculated one from the Alexandria database", "space_group": "C2/m", "cell": {"a": 8.352, "b": 3.699, "c": 7.984, "beta": 108.94}, "sites": [["V", "4i", 0.3308, 0, 0.7774], ["Ni", "4i", 0.0051, 0, 0.6812], ["Ni", "4i", 0.3318, 0, 0.1037], ["Pt", "2a", 0, 0, 0], ["Pt", "4i", 0.3311, 0, 0.4333]]}}, "values": {"formation_energy_eV_per_atom": -0.344, "energy_above_hull_meV_per_atom": 47, "cohesive_energy_eV_per_atom": 5.34, "band_gap_eV": 0.0, "states_at_fermi_level_per_eV_per_atom": 0.78, "unenhanced_sommerfeld_coefficient_mJ_per_K2_per_mol_of_atoms": 1.83, "density_g_per_cm3": 13.52, "volume_Å3_per_atom": 12.58, "magnetic_order": "none", "formation_energy_with_spin_orbit_eV_per_atom": -0.343, "band_gap_with_spin_orbit_eV": 0.0, "states_at_fermi_level_with_spin_orbit_per_eV_per_atom": 0.78, "dimensions_of_bonding": 3, "is_polar": false, "nearest_neighbours_Å": {"Ni–Ni": 2.53, "Ni–Pt": 2.53, "V–Pt": 2.54}, "neighbours": {"V": "5 Pt (2 at 2.54, 2 at 2.61 and 1 at 2.73 Å) and 7 Ni at 2.55 to 2.64 Å [cuboctahedron]", "Ni1": "6 Pt at 2.53 to 2.73 Å, 3 V (1 at 2.55 and 2 at 2.59 Å) and 3 Ni (2 at 2.56 and 1 at 2.86 Å) [cuboctahedron]", "Ni2": "4 Ni (2 at 2.53 and 2 at 2.56 Å), 4 V (1 at 2.57, 2 at 2.62 and 1 at 2.64 Å) and 4 Pt (2 at 2.59, 1 at 2.60 and 1 at 2.61 Å) [cuboctahedron]", "Pt1": "8 Ni (2 at 2.53, 4 at 2.59 and 2 at 2.60 Å) and 4 V at 2.61 Å [cuboctahedron]", "Pt2": "3 V (2 at 2.54 and 1 at 2.73 Å), 6 Ni (3 at 2.61, 1 at 2.63 and 2 at 2.73 Å) and 3 Pt (1 at 2.65 and 2 at 2.69 Å) [cuboctahedron]"}, "shortest_distances_of_other_pairs_Å": {"V–V": 3.66}, "lowest_mixture_of_other_formulas": [{"formula": "VNiPt2", "space_group": "Pmmn", "share_of_atoms": 0.444, "formation_energy_eV_per_atom": -0.498, "structure_is_from": "Alexandria"}, {"formula": "VNi2Pt", "space_group": "I-4m2", "share_of_atoms": 0.444, "formation_energy_eV_per_atom": -0.38, "structure_is_from": "Alexandria"}, {"formula": "Ni", "share_of_atoms": 0.111}], "energy_above_that_mixture_meV_per_atom": 47}, "notes_on_the_results": {"notes": ["No lower state came from starting with parallel or opposed spins."]}, "run_times": {"relaxation_and_ground_state": ["The learned potential PET-OMat, first guess at the structure, which DFT may not use (9 atoms): 9 s on 4 vCPUs (AMD EPYC).", "r²SCAN single point, 8 runs (9 atoms): from 13 s (288 k-points, light settings) to 51 s (288 k-points, spin-polarised, light settings) on 4 vCPUs (AMD EPYC), summing to 4.0 min.", "r²SCAN single point, 3 runs: from 11 s (9 atoms, 800 k-points) to 22 s (18 atoms, 144 k-points, spin-polarised, light settings) on 16 vCPUs (AMD EPYC), summing to 52 s.", "r²SCAN relaxation (9 atoms, 320 k-points, 5 steps): 10 s on 16 vCPUs (AMD EPYC).", "r²SCAN single point with band energies (9 atoms, 480 k-points, bands at 539 k-points): 14 s on 16 vCPUs (AMD EPYC).", "r²SCAN single point with density of states (9 atoms, 180 k-points, 1,440-point k-mesh for the density of states): 14 s on 16 vCPUs (AMD EPYC).", "r²SCAN+SOC single point with density of states (9 atoms, 180 k-points, 1,440-point k-mesh for the density of states): 45 s on 16 vCPUs (AMD EPYC).", "Together these used 53 vCPU-minutes."]}}